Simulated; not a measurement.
{"formula": "V2Fe3Ge2", "space_group": "R3m", "property": "infrared spectrum", "method": {"name": "r²SCAN, from the harmonic vibrations at Γ and the Born charges", "program": "dft", "known_error": "In our tests of r²SCAN on 200 measured infrared and Raman lines of 41 crystals, half of the frequencies were within 1.6% and nine in ten within 7%, soft ones worst, but no intensity was compared with a measurement."}, "notes": ["By symmetry, the optical modes are 6A1 + 6E, seen in both Raman and infrared spectra.", "The lines are at their harmonic, transverse frequencies. Stability away from Γ wasn't calculated. Only some are described one by one, mostly the strongest. Intensities are areas, averaged over directions and for a mole of the formula as it's written. A relative one has the largest as 100. Brackets give the direction of the field that is absorbed. Only the main shares of the kinetic energy are given. A line with no motion named may still stretch bonds.", "The remaining notes are on the crystal's structure and ground state.", "r²SCAN puts the magnetic metals Cr, Fe and Co too low in energy beside many of their compounds, so one that has been made can seem unstable, most of all where that element is among its competing phases.", "In an intermetallic compound, boride, carbide or silicide of a transition metal, the gap in r²SCAN can be too wide as well as too narrow."], "structure": {"cell": {"a": 3.95, "c": 19.143}, "sites": [["V", "3a", 0, 0, 0], ["V", "3a", 0, 0, 0.4904], ["Fe", "3a", 0, 0, 0.1227], ["Fe", "3a", 0, 0, 0.6177], ["Fe", "3a", 0, 0, 0.8707], ["Ge", "3a", 0, 0, 0.2522], ["Ge", "3a", 0, 0, 0.7414]], "relaxed_in": "r²SCAN", "starting_structure": "a calculated one from the Open Quantum Materials Database"}, "values": {"infrared_active_lines": 12, "strongest_line_cm-1": 264, "its_intensity_km_per_mol": 3772, "total_intensity_km_per_mol": 13858, "highest_polar_longitudinal_frequency_cm-1": 398, "lines": [{"frequency_cm-1": 163, "symmetry": "E (⊥ c)", "relative_intensity": 18, "raman_active": true, "kinetic_energy": "Ge 62%, Fe 30%"}, {"frequency_cm-1": 243, "symmetry": "E (⊥ c)", "relative_intensity": 46, "raman_active": true, "kinetic_energy": "V 66%, Ge 32%"}, {"frequency_cm-1": 248, "symmetry": "A1 (∥ c)", "relative_intensity": 61, "raman_active": true, "kinetic_energy": "V 49%, Fe 39%"}, {"frequency_cm-1": 264, "symmetry": "E (⊥ c)", "relative_intensity": 100, "raman_active": true, "kinetic_energy": "Fe 50%, V 43%"}, {"frequency_cm-1": 270, "symmetry": "A1 (∥ c)", "relative_intensity": 10, "raman_active": true, "kinetic_energy": "Ge 57%, Fe 33%", "motion": "stretches Fe–Ge"}, {"frequency_cm-1": 288, "symmetry": "A1 (∥ c)", "relative_intensity": 14, "raman_active": true, "kinetic_energy": "V 63%, Fe 27%"}, {"frequency_cm-1": 301, "symmetry": "E (⊥ c)", "relative_intensity": 60, "raman_active": true, "kinetic_energy": "Fe 89%", "motion": "stretches Fe–Ge"}, {"frequency_cm-1": 313, "symmetry": "E (⊥ c)", "relative_intensity": 19, "raman_active": true, "kinetic_energy": "Fe 60%, Ge 40%", "motion": "stretches Fe–Ge"}, {"frequency_cm-1": 317, "symmetry": "A1 (∥ c)", "relative_intensity": 25, "raman_active": true, "kinetic_energy": "Fe 67%, V 30%"}, {"frequency_cm-1": 330, "symmetry": "A1 (∥ c)", "relative_intensity": 5, "raman_active": true, "kinetic_energy": "Fe 91%"}], "all_absorbing_lines_cm-1": [163, 210, 211, 243, 248, 264, 270, 288, 301, 313, 317, 330], "their_relative_intensities": [18, 10, 0, 46, 61, 100, 10, 14, 60, 19, 25, 5]}, "ground_state": {"method": "r²SCAN", "program": "dft", "energy_above_hull_meV_per_atom": 86, "magnetic_order": "none"}, "notes_on_the_results": {"notes": ["The Born charges, as means over directions and each element's atoms, are 6.64 for V, −6.75 for Fe and 3.49 for Ge."]}, "run_times": {"this_property": ["r²SCAN DFPT Γ-point phonons, permittivity and Born charges with their ground state (7 atoms, 256 k-points, 256-point k-mesh for the field's response in a reduced basis): 8.3 min on 16 vCPUs (AMD EPYC)."]}}